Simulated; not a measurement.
{"formula": "Ba2SrWO6", "space_group": "Fm-3m", "property": "relaxed structure and formation energy", "method": {"name": "r²SCAN", "program": "dft", "known_error": "On oxides and halides in our tests, it missed measured formation enthalpies by 0.07 eV per atom and volumes by 1% on average. Its competing phases and elements may have used any of our builds. Put on one zero, their energies agreed within 0.13 meV per atom in nine of ten, but about one magnetic run in fifty ended in another state."}, "notes": ["A learned potential took the relaxation's first steps, and DFT finished it. No distortion of lower symmetry was looked for, except any that an order of spins or orbitals brings, so the crystal may be unstable against one.", "The values with spin–orbit coupling rest on a further run, with no atom moved. All the others leave it out.", "The hull is built from a list of measured and predicted phases of these elements, in the same method. Most of those were relaxed by a learned potential and then loosely by DFT, which in a few left the potential's cell as it was.", "In our tests the cohesive energies of 22 transition metals missed by 0.4 eV per atom on average, and a compound carries its elements' errors in proportion.", "The formation energy is relative to bcc Ba, fcc Sr (ferromagnetic in r²SCAN, unlike the real metal; the moments lower that metal by about 8 meV per Sr atom), bcc W and O₂ molecules.", "In a wide-gap oxide of Ti, V, Nb, Ta, Mo or W, the gap in r²SCAN is typically 0 to 15% below the measured edge of absorption, by our tests."], "structure": {"cell": {"a": 8.611}, "sites": [["Ba", "8c", 0.25, 0.25, 0.25], ["Sr", "4a", 0, 0, 0], ["W", "4b", 0.5, 0.5, 0.5], ["O", "24e", 0.2769, 0, 0]], "relaxed_in": "r²SCAN", "before_relaxation": {"source": "a calculated one from the Materials Project", "space_group": "Fm-3m", "cell": {"a": 8.728}, "sites": [["Ba", "8c", 0.25, 0.25, 0.25], ["Sr", "4a", 0, 0, 0], ["W", "4b", 0.5, 0.5, 0.5], ["O", "24e", 0.2758, 0, 0]]}}, "values": {"formation_energy_eV_per_atom": -2.972, "energy_above_hull_meV_per_atom": 23, "cohesive_energy_eV_per_atom": 6.06, "band_gap_eV": 3.26, "gap_is_direct": false, "least_direct_gap_eV": 3.31, "density_g_per_cm3": 6.68, "volume_Å3_per_atom": 15.96, "magnetic_order": "none", "formation_energy_with_spin_orbit_eV_per_atom": -2.966, "band_gap_with_spin_orbit_eV": 3.24, "least_direct_gap_with_spin_orbit_eV": 3.29, "dimensions_of_bonding": 3, "is_polar": false, "nearest_neighbours_Å": {"W–O": 1.92, "Sr–O": 2.38, "Ba–O": 3.05}, "neighbours": {"Ba": "12 O at 3.05 Å [BaO₁₂ cuboctahedron]", "Sr": "6 O at 2.38 Å [SrO₆ octahedron]", "W": "6 O at 1.92 Å [WO₆ octahedron]", "O": "1 W at 1.92 Å, 1 Sr at 2.38 Å and 4 Ba at 3.05 Å"}, "shortest_distances_of_other_pairs_Å": {"Ba–Sr": 3.73, "Ba–W": 3.73}, "lowest_mixture_of_other_formulas": [{"formula": "Ba3WO6", "space_group": "P1", "share_of_atoms": 0.667, "formation_energy_eV_per_atom": -2.94, "structure_is_by_analogy": true}, {"formula": "Sr3WO6", "space_group": "Cc", "share_of_atoms": 0.333, "formation_energy_eV_per_atom": -2.993, "structure_is_from": "the Materials Project"}], "energy_above_that_mixture_meV_per_atom": -14}, "notes_on_the_results": {"notes": ["Through its 12 O, Ba shares faces with 6 Ba, 4 Sr and 4 W, and corners with 12 Ba. Through its 6 O, Sr shares faces with 8 Ba, and corners with 6 W. Through its 6 O, W shares faces with 8 Ba, and corners with 6 Sr.", "The crystal lies 23 meV per atom above another structure of this formula, one from the Materials Project in space group C2/m. That structure has a formation energy of −2.995 eV per atom and 15.8 Å³ per atom, and is listed with 10 atoms in its primitive cell. On its own mesh of k-points, that structure's gap is 3.3 eV in r²SCAN. The Materials Project or the COD lists a sample in that space group.", "No moments survive from a start with parallel spins.", "The band gap is indirect, from Γ to X. The least direct gap lies at X."]}, "run_times": {"relaxation_and_ground_state": ["The learned potential PET-MAD, first guess at the structure, which DFT may not use (10 atoms): 18 s on 4 vCPUs (AMD EPYC).", "r²SCAN single point, 3 runs (10 atoms): from 6 s (4×4×4 k-mesh) to 10 s (4×4×4 k-mesh, spin-polarised) on 4 vCPUs (Intel Xeon), summing to 25 s.", "r²SCAN relaxation (10 atoms, 4×4×4 k-mesh, 4 steps): 8 s on 4 vCPUs (Intel Xeon).", "r²SCAN single point with band energies, 3 runs (10 atoms, 4×4×4 k-mesh): from 6 s (bands at 6 k-points) to 11 s (bands at 32 k-points) on 4 vCPUs (Intel Xeon), summing to 25 s.", "r²SCAN+SOC single point with band energies (10 atoms, 4×4×4 k-mesh, bands at 8 k-points): 15 s on 4 vCPUs (Intel Xeon).", "Together these used 6.1 vCPU-minutes."]}}